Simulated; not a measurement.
{"formula": "K8At5Br3", "space_group": "R-3m", "property": "point defect", "of": {"defect": "At vacancy", "site": ["At", "9d", 0.5, 0, 0.5]}, "method": {"name": "DD-RSH-CAM supercell at one k-point, with the atoms held where r²SCAN+rVV10 left them after a search in PBEsol, and corrected for its size", "program": "VASP 6.6.1, with our DFT code for the band gap and the permittivities, and pydefect 0.10.1 for the correction", "known_error": "Seven anion vacancies' levels were 0.2 eV from measured ones on average."}, "notes": ["The exact exchange is cut off at 7.8 Å, the radius of a sphere of the supercell's volume, but the nearest images lie only 9.8 Å apart. A bond's or an ion's electrons spread over an Å or two, so they partly exchange with their own copies, which lowers the valence band, and can put a level in DD-RSH-CAM too high in the gap by perhaps 0.2 eV.", "The remaining notes are on the crystal's structure and ground state.", "Nearly all the compounds of At from which the hull is built are copies of like elements' compounds, so a missing competing phase is likelier than usual.", "Spin–orbit coupling, left out unless a result names it, is strong in At. In our r²SCAN tests it raised four astatides' formation energies by 0.2 eV per At atom, lowered KAtF₄'s by as much, and narrowed the astatides' gaps by up to 0.9 eV.", "The gap in r²SCAN+rVV10 is typically 20 to 30% too narrow, by our tests.", "With spin–orbit coupling a gap in r²SCAN+rVV10 is usually too narrow, so it needn't be nearer the real one than the gap without."], "caution": "Some of these results are doubtful; see the notes after them.", "structure": {"cell": {"a": 9.811, "c": 24.129}, "sites": [["K", "6c", 0, 0, 0.2579], ["K", "18h", 0.1609, 0.8391, 0.5891], ["At", "3a", 0, 0, 0], ["At", "3b", 0, 0, 0.5], ["At", "9d", 0.5, 0, 0.5], ["Br", "9e", 0.5, 0, 0]], "relaxed_in": "r²SCAN+rVV10", "starting_structure": "a guess, made by putting other elements into another crystal's structure, with its cell estimated from like compounds, by learned potentials and a fit to DFT's volumes"}, "values": {"stable_charges": null, "transition_levels": null}, "ground_state": {"method": "r²SCAN+rVV10", "program": "our DFT code", "energy_above_hull_meV_per_atom": 15, "magnetic_order": "none"}, "notes_on_the_results": {"notes": ["Charges from +1 to −1 were calculated, in a supercell of 48 atoms whose images lie 9.8 Å apart. There, at one mean-value k-point, away from Γ, VASP relaxed nine defect structures with PBEsol, and then, with r²SCAN+rVV10, the best at each charge that the defect held. A relaxation stops, often at its first step in the second functional, once it is predicted to gain under 4 meV more in the first or 8 meV in the second, and that gain is counted. One that runs out of steps may have up to 50 meV left. The size correction (after Kumagai and Oba) uses a static permittivity of 5.1. Of three sites it is on the one that is lowest at a charge of +1, by 0.26 and 0.28 eV in PBEsol. Its other charges were started only there, and on another site its levels may differ.", "VASP then ran DD-RSH-CAM on two of the defect's structures and on the perfect cell, with the atoms held. Those are the states that were stable in r²SCAN or might become so, and the hybrid hasn't tested any other charge. The valence-band top is the perfect cell's highest level, moved by r²SCAN's step from its k-point to the true top, and the gap of 5.6 eV is DD-RSH-CAM's by our DFT code. These values leave out spin–orbit coupling, which narrows the ground state's gap by 0.81 eV. DD-RSH-CAM's share of exact exchange falls from 100% at short range to 34% at long range, which is the inverse of the crystal's electronic permittivity, and is half way between at 0.4 Å.", "Its levels in DD-RSH-CAM aren't settled, since the exact exchange reaches too far for a supercell of this shape.", "Counting from the valence-band top, the study from r²SCAN+rVV10's energies, in HSE06's gap of 4.0 eV, has (+1/−1) unsettled at 3.75 eV. Not all of that study's levels are settled.", "These further numbers aren't settled. By DD-RSH-CAM's own states, at +1 and −1, (+1/−1) lies 0.56 eV below the conduction-band bottom."]}, "run_times": {"this_property": ["Our DFT code, r²SCAN DFPT permittivity and Born charges with their ground state (16 atoms, 16 k-points, 144-point k-mesh for the field's response in a reduced basis): 6.5 min on 16 vCPUs (Intel Xeon).", "Our DFT code, RPA@r²SCAN dielectric matrix at one q-point with its ground state (16 atoms, 1 k-point, 2,797 empty bands, 100 eV screening cutoff): 2.9 min on 16 vCPUs (Intel Xeon).", "Our DFT code, DD-RSH-CAM single point (16 atoms, 2×2×2 k-mesh): 91 s on 16 vCPUs (Intel Xeon).", "Our DFT code, r²SCAN single point, 2 runs (16 atoms): 23 s (16 k-points) and 52 s (4×4×4 k-mesh) on 4 vCPUs (Intel Xeon).", "Our DFT code, r²SCAN single point with band energies (16 atoms, 16 k-points, bands at 26 k-points): 18 s on 16 vCPUs (Intel Xeon).", "Our DFT code, r²SCAN single point with band energies, 2 runs (16 atoms): 22 s (16 k-points, bands at 3 k-points) and 43 s (3×3×3 k-mesh, bands at 4 k-points) on 4 vCPUs (Intel Xeon).", "Our DFT code, HSE06 single point (16 atoms, 2×2×2 k-mesh): 39 s on 16 vCPUs (AMD EPYC).", "Our DFT code, r²SCAN DFPT Γ-point phonons, permittivity and Born charges with their ground state (16 atoms, 16 k-points, 144-point k-mesh for the field's response in a reduced basis): 12 min on 16 vCPUs (Intel Xeon).", "pydefect, finite-size charge corrections, 17 runs: 2 to 4 s each on 4 vCPUs, summing to 47 s.", "Its runs, timed or not, include those on the perfect crystal, and the semilocal search for the defect's structures."]}}